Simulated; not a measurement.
{"step": "NiCp(NO)* → Ni(cyclo[CCHCHCHCH])(NO)* + H*", "covered_by": "Cl*, 9 in the cell, or 7.8 a nm²", "abbreviations": {"Cp": "cyclopentadienyl, C5H5"}, "face": "NiSi₂(111)", "about": "Part of a network of reactions for the thermal atomic layer deposition of NiSi2 on itself. The slab was cut from the crystal at rev-vdW-DF2's lattice (a = 5.437 Å), and is 10.9 Å thick, with its lowest 50% of atoms held and Si outermost. In rev-vdW-DF2 it had the lowest surface energy of 18 endings of 9 low-index faces that aren't polar, each in its smallest cell, at chemical potentials midway between those of the film's equilibria with its two neighbouring solids. In rev-vdW-DF2's tests of this slab with Cl, CO and an adatom, a finer k-mesh than the energies' moved an energy of adsorption by up to 0.02 eV (2.5%), a wider cell (where the site was the same) by 0.009 eV (1.1%), and more held layers by 0.01 eV (1.2%), where the percentages are of those energies' mean size.", "method": "Plane-wave PAW DFT in our DFT code. rev-vdW-DF2 made the structures and vibrations, from starts that learned potentials proposed, and r²SCAN+rVV10, optB88-vdW and RPBE are single points on those structures. optB88-vdW is close kin to rev-vdW-DF2, so their agreement shows little. RPBE has no dispersion, so it binds large fragments too weakly, to the slab and to each other. A star marks what is adsorbed. Energies are electronic, with no zero-point energy unless they say so. PET-MAD ran with D3 dispersion. The slab is Ni36Si72, with its lowest 54 atoms held, in a cell of 1.15 nm² by 30 Å, with a dipole correction. Its k-mesh is 2×2 shifted for structures and 3×3 shifted for energies, which are extrapolated from a Gaussian smearing of 0.2 eV. Each energy had a search for lower electronic states. rev-vdW-DF2's also tested for a magnet, and the other methods have spin only where it found one. In a bond or a structure the slab's atoms are marked (s) and the layer's (l), and z is from the slab's highest atom under the layer alone. Atoms count as bonded within 1.22 times the sum of their covalent radii plus 0.1 Å, and hollows of different stacking aren't told apart. Wavenumbers are with the slab held still, so by the reduced mass the stretch of a bond to one of its atoms is too low, by up to about half where that atom is much the lighter. The layer is held still too, so the stretch of a heavy atom's bond to one of its light atoms can be several times too low. The layer's copies are spectators, and whatever the equation names is added to them. Every structure has that same count, which stay whole on the slab but are arranged anew, and its energy is taken against the layer alone, as its own search arranged it, which needn't be the lowest way. What is added can squeeze the spectators into the rest of a small cell, which can cost more than on a wide face at this coverage. Only a metal atom that is added, bare or in a complex, may bond to spectators, and not if one of its ligands is their like. Any other bond to one counts as another species, and so as another step. Whether such a layer would form, or last at a process's temperature, isn't tested here. Each reactant and product is at its lowest found, in a cell of its own with the whole layer. But NiCp(NO)* was sought by landing the free molecule, so a lower form may lie behind a barrier. A path may pass through such a form, and the values still count from the given one.", "the_layer_alone_in_rev-vdW-DF2": {"copies_by_their_bonds": {"Cl to 1 Si": 9}}, "search": "The learned potential PET-MAD began 18 scans and 40 guesses with the bonds half made, tried tops in 112 further arrangements of the spectators, and refined the lowest. DFT tried 2 of its lowest paths, and a lower one may exist. Moves between sites, of the spectators too, are taken to be faster than the step.", "known_errors": ["Against 15 barriers of small molecules on Ru, Rh, Ir and NiAl, derived from measurements (three are those of functionals that match molecular beams, one of them RPBE), the mean absolute error was 0.41 eV (46% of the mean size) in rev-vdW-DF2, 0.50 (55%) in r²SCAN+rVV10, 0.35 (39%) in optB88-vdW and 0.16 (18%) in RPBE. On average rev-vdW-DF2 put the 7 from the gas 0.56 eV (77%) too low, the 5 splittings on the surface 0.29 eV (31%) too low and the 3 recombinations 0.28 eV (22%) too high. In rev-vdW-DF2, 29 differences between them of over 0.2 eV (0.87 on average) were 58% off, and 86% had the right sign. So rev-vdW-DF2 missed our pass mark (0.2 eV and 25%, with differences under 50% off and 85% right in sign). RPBE met it. Trends between faces are barely tested. No measured case had a halogen, a precursor or a large ligand, or was on Mo or a silicide.", "In all 26 whole reactions that were checked against tabulated enthalpies (of metal halides, carbonyls and RuO₄), all four methods put the way from the gaseous precursor to the film too far uphill, by a mean 1.6 to 1.9 eV a molecule (47% to 57% of the mean size). Their spread doesn't show this error, and how it's shared among the steps is unknown.", "That check is of clean faces. Among spectators only two values were checked, water's binding among O on Ru and CO's barrier to burning among O on Rh (with 0.44 of a layer, against the measured 0.5), and the mean absolute error was 0.18 eV (20% of the mean size) in rev-vdW-DF2, 0.33 (37%) in r²SCAN+rVV10, 0.18 (21%) in optB88-vdW and 0.27 (30%) in RPBE. These are too few for a pass.", "A lower arrangement may exist. A fragment that is no step's reactant has seldom had such a start.", "Of 161 random states and tops on covered faces, a search twice as long from another seed found one lower by over 0.1 eV for 29 (18%), by 1.12 eV at most, and only a higher one for 25. It found one for 1 of the 2 that had none.", "In 14 random cases with no spin in the narrower cells, VASP's r²SCAN+rVV10 gave the saddles' heights over their two ends within 0.008 eV of this program's on average (1.0% of their mean size), and 0.04 eV at worst."], "outcome": "The top is a saddle that was converged on DFT's forces, with a negative curvature along its mode. DFT relaxations from its two sides gave the structures before and after it. Those could stop at 0.05 eV/Å, so either may be a shelf and no true minimum.", "top_above_the_reactants_eV": {"covered": {"rev-vdW-DF2": 2.28, "r²SCAN+rVV10": 2.35, "optB88-vdW": 2.35, "RPBE": 3.72, "range": "1.44 eV, 54% of their mean size (0.07 eV without RPBE)"}, "clean": {"rev-vdW-DF2": 1.26, "r²SCAN+rVV10": 1.39, "optB88-vdW": 1.31, "RPBE": 1.41}}, "top_above_the_free_molecule_eV": {"covered": {"rev-vdW-DF2": 1.96, "r²SCAN+rVV10": 1.98, "optB88-vdW": 1.89, "RPBE": 3.85, "range": "1.96 eV, 81% of their mean size (0.09 eV without RPBE)", "signs": "agree"}, "clean": {"rev-vdW-DF2": -0.28, "r²SCAN+rVV10": -0.44, "optB88-vdW": -0.4, "RPBE": 1.22}}, "rise_of_the_top_from_the_clean_face_eV": {"rev-vdW-DF2": 2.24, "r²SCAN+rVV10": 2.42, "optB88-vdW": 2.3, "RPBE": 2.63, "range": "0.39 eV, 16% of their mean size (0.18 eV without RPBE)", "signs": "agree"}, "rates": {"about": "By transition-state theory, at kT/h over the highest in free energy of the top and the two sides, with no tunnelling, diffusion or count of equivalent paths. Where two fragments meet, a constant is per site, and is to be multiplied by both coverages. The adsorbate's atoms vibrate harmonically on a rigid slab, with imaginary modes and those under 50 cm⁻¹ raised to that, which understates the entropy of what is loosely bound. They leave out the layer's own vibrations and the entropy of its arrangements. The products apart have no energy here, so no rise to them is counted.", "°C": [200, 300, 400], "forward": {"rev-vdW-DF2_zero_point_change_to_the_top_eV": -0.16, "rev-vdW-DF2_prefactor_over_the_top_at_300_°C_per_s": "3.6e+11", "log10_rate_constant_per_s": {"rev-vdW-DF2": [-11.0, -7.0, -4.2], "r²SCAN+rVV10": [-11.7, -7.6, -4.7], "optB88-vdW": [-11.8, -7.7, -4.8], "RPBE": [-26.3, -19.7, -15.0], "range": [15.3, 12.7, 10.8], "range_without_RPBE": [0.8, 0.7, 0.6]}}, "from_the_gas": {"about": "Of an ideal gas that is trapped at every collision, and then either leaves or takes this step, on 15 sites a nm². It assumes a free way to where the path begins, which may be a ready hole in the layer, so the real chance may be orders of magnitude lower.", "collisions_per_site_and_s_at_10_Pa": [6500.0, 5900.0, 5500.0], "log10_chance_per_collision_if_the_way_in_is_free": {"rev-vdW-DF2": [-24.0, -20.4, -17.9], "r²SCAN+rVV10": [-24.2, -20.6, -18.1], "optB88-vdW": [-23.3, -19.9, -17.4], "RPBE": [-44.1, -37.1, -32.0], "range": [20.8, 17.2, 14.6], "range_without_RPBE": [0.9, 0.7, 0.7]}}}, "in_rev-vdW-DF2": {"apart": {"NiCp(NO)*": "it lies clear of the slab", "H*": "H to 1 Ni and 1 Si"}, "along_the_path": {"before": {"eV_against_the_top_on_the_structures_mesh": -0.09, "parting_C6–H7_Å": 1.14, "bonded": "C to 1 Si"}, "top": {"eV_against_the_top_on_the_structures_mesh": 0.0, "parting_C6–H7_Å": 1.34, "bonded": "C to 1 Si"}, "after": {"eV_against_the_top_on_the_structures_mesh": -0.71, "parting_C6–H7_Å": 2.36, "bonded": "C to 1 Si; H to 1 Ni and 1 Si"}}, "at_the_top": {"bonds_to_the_slab_Å": {"C6–Si(s)": [1.94]}, "own_bonds_Å": {"Ni1–C2": 2.07, "Ni1–C4": 2.13, "C2–C4": 1.41, "Ni1–C6": 2.27, "C4–C6": 1.47, "C6–H7": 1.34, "Ni1–C8": 2.12, "C6–C8": 1.47, "Ni1–C10": 2.07, "C2–C10": 1.44, "C8–C10": 1.41, "Ni1–N12": 1.62, "N12–O13": 1.16}, "bader_charge_e": -0.26, "bader_charges_e": {"Ni1": 0.68, "C2": -0.09, "C4": -0.1, "C6": -0.72, "C8": -0.09, "C10": -0.09, "N12": 0.1, "O13": -0.37}, "work_function_eV": {"the_layer_alone": 5.79, "with_it": 4.87}, "wavenumbers_cm-1": "753i 39 58 67 79 100 106 191 230 293 316 357 435 489 560 576 648 756 795 816 846 861 869 891 975 1040 1045 1093 1146 1167 1261 1346 1381 1413 1839 3136 3148 3196 3227", "to_the_nearest_spectators_Å": ["H5–Cl(l) 2.29", "H9–Cl(l) 2.42", "H9–Cl(l) 2.60"], "structure_Å": "Ni1 0.00 0.00 3.74; C2 -2.01 0.37 4.07; H3 -2.58 -0.09 4.88; C4 -1.89 -0.14 2.76; H5 -2.35 -1.05 2.41; C6 -1.12 0.80 1.94; H7 -1.98 1.34 1.06; C8 -0.66 1.82 2.89; H9 -0.01 2.65 2.65; C10 -1.25 1.59 4.15; H11 -1.13 2.23 5.02; N12 1.24 -0.78 4.44; O13 2.08 -1.30 5.07; Si(s) -0.56 0.48 0.11; Cl(l) -2.73 -3.28 2.07; Cl(l) 0.22 4.62 1.25; Cl(l) 2.53 3.17 2.55"}}, "notes": ["NiCp(NO)* is bound differently on the clean face (Ni to 1 Si; N to 1 Ni and 1 Si; O to 1 Si), so the two faces' values are of unlike states.", "The two faces' tops are bound in unlike ways, so their difference includes a change of path.", "In RPBE the reactant lies above the free molecule at this structure, so barriers and rates from that state mean little there."], "doubts": ["The barrier to getting through the layer from the gas has no estimate here, and may be what limits this step.", "Some of these results are doubtful; see the notes after them."], "notes_on_the_results": {"doubts": ["In rev-vdW-DF2 1 of 4 starts of NiCp(NO)* didn't stay as they were. The lowest of those moved an atom of the surface by 1.9 Å, 0.13 eV below the given state, which may be short-lived.", "The top, with the layer, moves an atom of the slab by about 1.09 Å, so it doesn't simply lie on the face as that was cut."]}, "run_times": ["a search for a fragment's layers with the learned potential PET-MAD (126 atoms): 3,204 s on 16 vCPUs (AMD EPYC).", "anneals by molecular dynamics, and relaxations with a learned potential, and not DFT (117 atoms): 28 s on one shared H100.", "relaxations with a learned potential, and not DFT (117 atoms): 1 s on one shared H100.", "rev-vdW-DF2 relaxation of a slab in our DFT code, 2 runs (117 atoms): 59 to 87 s each on 16 vCPUs (AMD EPYC).", "rev-vdW-DF2 single point on a slab in our DFT code, with a search for lower electronic states, 4 runs (117 to 130 atoms): 42 to 847 s each on 16 vCPUs (AMD EPYC, Intel Xeon).", "a search for a fragment's poses with the learned potential PET-MAD (121 atoms): 2,072 s on 16 vCPUs (Intel Xeon).", "a search for a step's saddles with the learned potential PET-MAD, 2 runs (121 to 130 atoms): 2,479 to 2,652 s each on 16 vCPUs (Intel Xeon).", "a search for a fragment's poses among spectators with the learned potential PET-MAD (130 atoms): 1,719 s on 16 vCPUs (AMD EPYC).", "rev-vdW-DF2 search for a saddle and its ends in our DFT code, with the learned potential PET-MAD choosing the steps (130 atoms): 1,967 s on 16 vCPUs (Intel Xeon).", "r²SCAN+rVV10 single point on a slab in our DFT code, with a search for lower electronic states, 2 runs (117 to 130 atoms): 245 to 322 s each on 16 vCPUs (AMD EPYC, Intel Xeon).", "optB88-vdW single point on a slab in our DFT code, with a search for lower electronic states, 2 runs (117 to 130 atoms): 77 to 221 s each on 16 vCPUs (AMD EPYC, Intel Xeon).", "RPBE single point on a slab in our DFT code, with a search for lower electronic states, 2 runs (117 to 130 atoms): 54 to 71 s each on 16 vCPUs (AMD EPYC).", "rev-vdW-DF2 force constants of an adsorbate by finite differences in our DFT code, 3 runs (130 atoms): 531 to 2,220 s each on 16 vCPUs (AMD EPYC, Intel Xeon)."]}